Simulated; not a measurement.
{"subject": "Diffusion of Rh along the Σ3 (112)[1-10] symmetric tilt boundary of Cu (fcc)", "series": ["Solutes and the host's own atoms diffusing along the Σ3 (112)[1-10] symmetric tilt boundary of Cu (fcc), in which the moving element changes", "Diffusion of Rh along grain boundaries of Cu (fcc), in which the boundary changes", "Diffusion of Rh along the Σ3 (112)[1-10] symmetric tilt boundary of metals, in which the host changes"], "method": "Plane-wave PAW r²SCAN, at a cutoff of 450 eV, with no spin–orbit coupling, zero-point energy, tunnelling or entropy. The periodic cell has 232 sites and one defect, 8.0 Å from its images. Its size is fixed, as are the atoms at its second boundary, 21.3 Å away. The perfect crystal's cell has 108 sites, and meshes that are about as dense. A learned potential proposed the defect's forms and the hops between them, some of several atoms at once, within about 4.5 Å of the boundary. An optimiser of ours then relaxed on r²SCAN's forces the forms that might be lowest, and the forms and saddles of the lowest routes, aiming at 0.03 eV/Å, on 6 k-points and with a Gaussian smearing of 0.25 eV. Those runs had no spin. It passed by those of the host's hops that the potential, corrected by the case's DFT results, put about 0.3 eV or more under their route's top. Hops in which atoms pass from site to site in a ring round the cell were left out. Each relaxed hop was traced from end to end, in steps that move no atom by more than about 1 Å, so a short one may have no points but its ends and its top. No frequencies were calculated. Each energy is a single point on 21 k-points, with a search for lower electronic states, extrapolated from a smearing of 0.15 eV. There the program solves a few k-points and interpolates to the rest, and the search's trials take a coarser mesh. The other methods are such single points on r²SCAN's deciding structures, on 21 k-points, scaled to their own volume of Cu: PBEsol (360 eV, lengths × 0.9964) and RPBE (360 eV, lengths × 1.0269). Lengths, charges and moments are r²SCAN's. A route is a chain of hops that carries Rh on without end, at least partly along the named direction, and its migration barrier is its highest point over that defect's lowest form. A guest and its vacancy or extra atom travel together, within about half the cell's width, so routes on which they part are left out. Each activation energy counts from the lowest state in its own cell, so where the boundary binds the mover it can have a higher one than the crystal and still carry more. An activation energy adds the cost of forming that defect from the lowest state of Rh in the same cell, with the host's atoms taken from or given to the perfect crystal.", "known_errors": "In random cases without a gap, a second search, twice as hard and on another potential, changed the easiest direction's value by 0.03 eV on average (2% of the mean value), and by over 0.1 eV in 4 of 32, and the other direction's by 0.02 eV on average (1% of the mean value), and by over 0.1 eV in 3 of 32. In tests, mostly of metals' grain boundaries, a new search in a cell of about twice the area changed the easiest direction's value by 0.15 eV on average (8% of the mean value), and by over 0.1 eV in 7 of 12, and the other direction's by 0.13 eV on average (6% of the mean value), and by over 0.1 eV in 3 of 11. One ordered boundary or interface at 0 K isn't a real one, which is more disordered and has many routes.", "lab_check": "This sort missed its lab check, of activation energies in metals. Differences between guests in one metal were off by 0.41 eV, or 148% of their measured size. Differences between metals' self-diffusion were off by 0.50 eV, or 54% of their measured size. Most guests' measurements are of the triple product, which includes segregation, and were compared with the route's top over the guest in the perfect crystal. The median of three of our higher-energy boundaries stood for a polycrystal. Each was taken in its easiest direction, though a real polycrystal needs the harder ones too.", "clean_boundary": {"method": "r²SCAN", "crystal": "fcc", "sigma": 3, "disorientation_deg": 60.0, "energy_J_m2": 0.657, "excess_volume_A": 0.1, "work_of_separation_J_m2": 2.94, "roomiest_hole_radius_A": 1.91, "roomiest_hole_radius_in_the_bulk_A": 1.79, "repeat_in_coincidence_cells": 1, "found_by": "A search of 1,000 trials on interatomic potentials, ranked by the learned PET-MAD, varied the grains' slide, the boundary's number of atoms and its repeat, at the crystal's composition. r²SCAN relaxed the lowest candidates, and this is the lowest of those that ended soundly, or the simplest that ties with it."}, "doubts": ["Some of these results are doubtful; see the notes after them."], "in_the_perfect_crystal": [{"defect": "Rh on a site", "searched": {"PET-MAD": {"starts": 5, "forms": 1}, "r²SCAN": {"forms": 1}}, "forms": [{"form": "A", "Rh": {"neighbours_A": {"Cu": [2.56, 2.56, 2.56, 2.56, 2.56, 2.56, 2.56, 2.56, 2.56, 2.56, 2.56, 2.56]}, "next_atom_beyond_those_A": 3.58, "Voronoi_volume_A3": 11.9, "from_the_nearest_Cu_site_A": 0.0, "Bader_charge_e": -0.42}, "over_the_lowest_form_eV": {"r²SCAN": 0.0}}], "lowest_form_over_the_lowest_state_of_Rh_here_eV": {"r²SCAN": 0.0, "PBEsol": 0.0, "RPBE": 0.0}}, {"defect": "Rh in place of Cu, with one Cu vacancy", "searched": {"PET-MAD": {"starts": 20, "forms": 6, "paths": 9}, "r²SCAN": {"forms": 6, "paths": 1}}, "forms": [{"form": "A", "Rh": {"neighbours_A": {"Cu": [2.55, 2.55, 2.55, 2.55, 2.55, 2.55, 2.55, 2.55, 2.56, 2.56, 2.56, 2.56]}, "next_atom_beyond_those_A": 3.57, "Voronoi_volume_A3": 11.8, "from_the_nearest_Cu_site_A": 0.01, "Bader_charge_e": -0.44}, "emptiest_Cu_site_before_it_was_emptied": {"neighbours_A": {"Cu": [2.53, 2.53, 2.53, 2.53, 2.53, 2.53, 2.53, 2.53, 2.53, 2.53, 2.53, 2.53]}, "next_atom_beyond_those_A": 3.58, "Voronoi_volume_A3": 11.4}, "nearest_atom_to_that_site_now_A": 2.5, "Rh_to_that_A": 3.57, "over_the_lowest_form_eV": {"r²SCAN": 0.0}}, {"form": "B", "Rh": {"neighbours_A": {"Cu": [2.55, 2.55, 2.56, 2.56, 2.56, 2.56, 2.56, 2.56, 2.56, 2.56, 2.56, 2.56]}, "next_atom_beyond_those_A": 3.56, "Voronoi_volume_A3": 11.9, "from_the_nearest_Cu_site_A": 0.01, "Bader_charge_e": -0.43}, "emptiest_Cu_site_before_it_was_emptied": {"neighbours_A": {"Cu": [2.53, 2.53, 2.53, 2.53, 2.53, 2.53, 2.53, 2.53, 2.53, 2.53, 2.53, 2.53]}, "next_atom_beyond_those_A": 3.58, "Voronoi_volume_A3": 11.4}, "nearest_atom_to_that_site_now_A": 2.49, "Rh_to_that_A": 5.65, "over_the_lowest_form_eV": {"r²SCAN": 0.03}}, {"form": "C", "Rh": {"neighbours_A": {"Cu": [2.55, 2.55, 2.55, 2.56, 2.56, 2.56, 2.56, 2.56, 2.56, 2.56, 2.56, 2.59]}, "next_atom_beyond_those_A": 3.57, "Voronoi_volume_A3": 11.9, "from_the_nearest_Cu_site_A": 0.01, "Bader_charge_e": -0.42}, "emptiest_Cu_site_before_it_was_emptied": {"neighbours_A": {"Cu": [2.53, 2.53, 2.53, 2.53, 2.53, 2.53, 2.53, 2.53, 2.53, 2.53, 2.53, 2.53]}, "next_atom_beyond_those_A": 3.58, "Voronoi_volume_A3": 11.4}, "nearest_atom_to_that_site_now_A": 2.46, "Rh_to_that_A": 5.05, "over_the_lowest_form_eV": {"r²SCAN": 0.06}}, {"form": "D", "Rh": {"neighbours_A": {"Cu": [2.52, 2.53, 2.53, 2.53, 2.55, 2.55, 2.58, 2.58, 2.58, 2.58, 2.58]}, "next_atom_beyond_those_A": 3.5, "Voronoi_volume_A3": 12.8, "from_the_nearest_Cu_site_A": 0.06, "Bader_charge_e": -0.4}, "emptiest_Cu_site_before_it_was_emptied": {"neighbours_A": {"Cu": [2.53, 2.53, 2.53, 2.53, 2.53, 2.53, 2.53, 2.53, 2.53, 2.53, 2.53, 2.53]}, "next_atom_beyond_those_A": 3.58, "Voronoi_volume_A3": 11.4}, "nearest_atom_to_that_site_now_A": 2.47, "Rh_to_that_A": 2.47, "over_the_lowest_form_eV": {"r²SCAN": 0.07}}], "lowest_form_over_the_lowest_state_of_Rh_here_eV": {"r²SCAN": 1.14, "PBEsol": 1.24, "RPBE": 0.98}, "main_hops": [{"hop": 1, "between_forms": ["D", "D"], "atoms_that_move_A": [["Rh", 2.41]], "Rh_at_the_top": {"neighbours_A": {"Cu": [2.41, 2.41, 2.41, 2.41, 2.72, 2.73, 2.73, 2.73]}, "next_atom_beyond_those_A": 3.28, "Voronoi_volume_A3": 14.8, "Bader_charge_e": -0.29}, "top_over_its_two_ends_eV": {"r²SCAN": [1.18, 1.18]}, "top_over_the_lowest_form_eV": {"r²SCAN": 1.25}}], "lowest_route_in_any_direction": {"hops_in_a_repeat": 5, "repeat_A": 2.53, "highest_hop": 1, "migration_barrier_eV": {"r²SCAN": 1.25, "PBEsol": 1.26, "RPBE": 1.13}}}, {"defect": "Rh as an interstitial, or on a site beside an interstitial Cu atom", "not_calculated": "The learned potential put this defect's forms, and any routes that it found, over 1 eV above another's."}], "at_the_boundary": [{"defect": "Rh on a site", "searched": {"PET-MAD": {"starts": 28, "forms": 12}, "r²SCAN": {"forms": 4}}, "forms": [{"form": "A", "Rh": {"height_A": 3.22, "neighbours_A": {"Cu": [2.5, 2.5, 2.52, 2.56, 2.56, 2.57, 2.58, 2.68, 2.68, 2.72, 2.72, 2.81, 2.87]}, "next_atom_beyond_those_A": 3.52, "Voronoi_volume_A3": 12.4, "from_the_nearest_Cu_site_A": 0.04, "Bader_charge_e": -0.38}, "over_the_lowest_form_eV": {"r²SCAN": 0.0}}, {"form": "B", "Rh": {"height_A": 0.92, "neighbours_A": {"Cu": [2.5, 2.51, 2.51, 2.56, 2.56, 2.56, 2.56, 2.62, 2.73, 2.73, 2.82, 2.82, 3.04]}, "next_atom_beyond_those_A": 3.49, "Voronoi_volume_A3": 12.6, "from_the_nearest_Cu_site_A": 0.08, "Bader_charge_e": -0.37}, "over_the_lowest_form_eV": {"r²SCAN": 0.03}}], "lowest_form_over_the_lowest_state_of_Rh_here_eV": {"r²SCAN": 0.0, "PBEsol": 0.0, "RPBE": 0.0}}, {"defect": "Rh in place of Cu, with one Cu vacancy", "searched": {"PET-MAD": {"starts": 272, "forms": 256, "paths": 431}, "r²SCAN": {"forms": 34, "paths": 17, "further_tops_looked_at": 9}}, "forms": [{"form": "A", "Rh": {"height_A": 3.2, "neighbours_A": {"Cu": [2.5, 2.51, 2.53, 2.55, 2.57, 2.58, 2.59, 2.67, 2.67, 2.69, 2.71, 2.82, 2.84]}, "next_atom_beyond_those_A": 3.49, "Voronoi_volume_A3": 12.4, "from_the_nearest_Cu_site_A": 0.06, "Bader_charge_e": -0.38}, "emptiest_Cu_site_before_it_was_emptied": {"height_A": 2.96, "neighbours_A": {"Cu": [2.42, 2.42, 2.43, 2.43, 2.46, 2.46, 2.48, 2.5, 2.5, 2.53, 2.53]}, "next_atom_beyond_those_A": 3.19, "Voronoi_volume_A3": 11.0}, "nearest_atom_to_that_site_now_A": 2.3, "Rh_to_that_A": 4.31, "over_the_lowest_form_eV": {"r²SCAN": 0.0}}, {"form": "B", "Rh": {"height_A": 3.19, "neighbours_A": {"Cu": [2.47, 2.49, 2.57, 2.6, 2.61, 2.63, 2.66, 2.69, 2.69, 2.7, 2.71, 2.74]}, "next_atom_beyond_those_A": 3.52, "Voronoi_volume_A3": 13.3, "from_the_nearest_Cu_site_A": 0.15, "Bader_charge_e": -0.37}, "emptiest_Cu_site_before_it_was_emptied": {"height_A": 2.96, "neighbours_A": {"Cu": [2.42, 2.42, 2.43, 2.43, 2.46, 2.46, 2.48, 2.5, 2.5, 2.53, 2.53]}, "next_atom_beyond_those_A": 3.19, "Voronoi_volume_A3": 11.0}, "nearest_atom_to_that_site_now_A": 2.28, "Rh_to_that_A": 2.31, "over_the_lowest_form_eV": {"r²SCAN": 0.04}}, {"form": "C", "Rh": {"height_A": 1.53, "neighbours_A": {"Cu": [2.55, 2.55, 2.56, 2.56, 2.6, 2.6, 2.61, 2.61, 2.65, 2.65, 2.67, 2.74, 2.75]}, "next_atom_beyond_those_A": 3.66, "Voronoi_volume_A3": 12.4, "from_the_nearest_Cu_site_A": 0.06, "Bader_charge_e": -0.41}, "emptiest_Cu_site_before_it_was_emptied": {"height_A": 2.96, "neighbours_A": {"Cu": [2.42, 2.42, 2.43, 2.43, 2.46, 2.46, 2.48, 2.5, 2.5, 2.53, 2.53]}, "next_atom_beyond_those_A": 3.19, "Voronoi_volume_A3": 11.0}, "nearest_atom_to_that_site_now_A": 2.29, "Rh_to_that_A": 5.54, "over_the_lowest_form_eV": {"r²SCAN": 0.04}}, {"form": "D", "Rh": {"height_A": 0.98, "neighbours_A": {"Cu": [2.45, 2.49, 2.53, 2.53, 2.54, 2.56, 2.56, 2.58, 2.6, 2.63]}, "next_atom_beyond_those_A": 3.34, "Voronoi_volume_A3": 13.3, "from_the_nearest_Cu_site_A": 0.19, "Bader_charge_e": -0.39}, "emptiest_Cu_site_before_it_was_emptied": {"height_A": 0.92, "neighbours_A": {"Cu": [2.42, 2.42, 2.45, 2.45, 2.45, 2.45, 2.49, 2.49, 2.52, 2.53, 2.53, 2.93]}, "next_atom_beyond_those_A": 3.57, "Voronoi_volume_A3": 11.0}, "nearest_atom_to_that_site_now_A": 2.22, "Rh_to_that_A": 2.27, "over_the_lowest_form_eV": {"r²SCAN": 0.29}}, {"form": "E", "Rh": {"height_A": 0.15, "neighbours_A": {"Cu": [2.46, 2.51, 2.53, 2.54, 2.55, 2.55, 2.57, 2.57, 2.57, 2.58, 2.58]}, "next_atom_beyond_those_A": 3.45, "Voronoi_volume_A3": 12.2, "from_the_nearest_Cu_site_A": 0.03, "Bader_charge_e": -0.41}, "emptiest_Cu_site_before_it_was_emptied": {"height_A": 2.53, "neighbours_A": {"Cu": [2.41, 2.46, 2.48, 2.5, 2.5, 2.53, 2.53, 2.53, 2.53, 2.58, 2.58]}, "next_atom_beyond_those_A": 3.49, "Voronoi_volume_A3": 11.7}, "nearest_atom_to_that_site_now_A": 2.24, "Rh_to_that_A": 3.5, "over_the_lowest_form_eV": {"r²SCAN": 0.43}}, {"form": "F", "Rh": {"height_A": 0.13, "neighbours_A": {"Cu": [2.46, 2.47, 2.51, 2.51, 2.55, 2.58, 2.59, 2.6, 2.61, 2.63]}, "next_atom_beyond_those_A": 3.27, "Voronoi_volume_A3": 13.3, "from_the_nearest_Cu_site_A": 0.12, "Bader_charge_e": -0.37}, "emptiest_Cu_site_before_it_was_emptied": {"height_A": 0.14, "neighbours_A": {"Cu": [2.41, 2.44, 2.49, 2.49, 2.53, 2.53, 2.54, 2.54, 2.55, 2.55, 2.56]}, "next_atom_beyond_those_A": 3.46, "Voronoi_volume_A3": 11.7}, "nearest_atom_to_that_site_now_A": 2.23, "Rh_to_that_A": 2.41, "over_the_lowest_form_eV": {"r²SCAN": 0.45}}, {"form": "G", "Rh": {"height_A": 0.31, "neighbours_A": {"Cu": [2.46, 2.5, 2.52, 2.54, 2.54, 2.57, 2.57, 2.6, 2.6, 2.63, 2.63]}, "next_atom_beyond_those_A": 3.46, "Voronoi_volume_A3": 12.4, "from_the_nearest_Cu_site_A": 1.29, "Bader_charge_e": -0.38}, "emptiest_Cu_site_before_it_was_emptied": {"height_A": 0.14, "neighbours_A": {"Cu": [2.41, 2.44, 2.49, 2.49, 2.53, 2.53, 2.54, 2.54, 2.55, 2.55, 2.56]}, "next_atom_beyond_those_A": 3.46, "Voronoi_volume_A3": 11.7}, "nearest_atom_to_that_site_now_A": 1.3, "Rh_to_that_A": 1.3, "host_atoms_well_off_their_sites": 2, "over_the_lowest_form_eV": {"r²SCAN": 0.46}}, {"form": "H", "Rh": {"height_A": 0.95, "neighbours_A": {"Cu": [2.47, 2.48, 2.5, 2.51, 2.51, 2.51, 2.53, 2.54, 2.55, 2.56, 2.57, 2.77]}, "next_atom_beyond_those_A": 3.55, "Voronoi_volume_A3": 11.6, "from_the_nearest_Cu_site_A": 0.13, "Bader_charge_e": -0.44}, "emptiest_Cu_site_before_it_was_emptied": {"height_A": 1.11, "neighbours_A": {"Cu": [2.45, 2.45, 2.47, 2.47, 2.48, 2.51, 2.51, 2.53, 2.53, 2.56, 2.56]}, "next_atom_beyond_those_A": 3.45, "Voronoi_volume_A3": 11.6}, "nearest_atom_to_that_site_now_A": 2.37, "Rh_to_that_A": 4.32, "over_the_lowest_form_eV": {"r²SCAN": 0.52}}, {"form": "I", "Rh": {"height_A": 0.83, "neighbours_A": {"Cu": [2.47, 2.47, 2.49, 2.5, 2.5, 2.5, 2.5, 2.52, 2.59, 2.59, 2.94]}, "next_atom_beyond_those_A": 3.47, "Voronoi_volume_A3": 12.7, "from_the_nearest_Cu_site_A": 0.12, "Bader_charge_e": -0.41}, "emptiest_Cu_site_before_it_was_emptied": {"height_A": 1.11, "neighbours_A": {"Cu": [2.45, 2.45, 2.47, 2.47, 2.48, 2.51, 2.51, 2.53, 2.53, 2.56, 2.56]}, "next_atom_beyond_those_A": 3.45, "Voronoi_volume_A3": 11.6}, "nearest_atom_to_that_site_now_A": 2.33, "Rh_to_that_A": 2.33, "over_the_lowest_form_eV": {"r²SCAN": 0.55}}], "lowest_form_over_the_lowest_state_of_Rh_here_eV": {"r²SCAN": 0.75, "PBEsol": 0.83, "RPBE": 0.65}, "main_hops": [{"hop": 1, "between_forms": ["F", "E"], "atoms_that_move_A": [["Cu", 2.07]], "Cu_at_the_top": {"height_A": 1.44, "neighbours_A": {"Cu": [2.36, 2.47, 2.47, 2.67, 2.69, 2.83, 2.91, 2.97, 2.98, 2.98], "Rh": [2.8]}, "next_atom_beyond_those_A": 3.09, "Voronoi_volume_A3": 14.9, "Bader_charge_e": 0.15}, "top_over_its_two_ends_eV": {"r²SCAN": [0.22, 0.24]}, "top_over_the_lowest_form_eV": {"r²SCAN": 0.67}}, {"hop": 2, "between_forms": ["G", "F"], "atoms_that_move_A": [["Cu", 1.2], ["Rh", 1.18], ["Cu", 1.15]], "Rh_at_the_top": {"height_A": 0.13, "neighbours_A": {"Cu": [2.45, 2.48, 2.51, 2.51, 2.51, 2.6, 2.6, 2.65, 2.65, 2.68]}, "next_atom_beyond_those_A": 3.21, "Voronoi_volume_A3": 13.4, "Bader_charge_e": -0.36}, "top_over_its_two_ends_eV": {"r²SCAN": [0.23, 0.23]}, "top_over_the_lowest_form_eV": {"r²SCAN": 0.68}}, {"hop": 3, "between_forms": ["I", "D"], "atoms_that_move_A": [["Rh", 2.15]], "Rh_at_the_top": {"height_A": 0.1, "neighbours_A": {"Cu": [2.36, 2.44, 2.47, 2.47, 2.58, 2.64, 2.73, 2.87]}, "next_atom_beyond_those_A": 3.0, "Voronoi_volume_A3": 14.2, "Bader_charge_e": -0.33}, "top_over_its_two_ends_eV": {"r²SCAN": [0.4, 0.66]}, "top_over_the_lowest_form_eV": {"r²SCAN": 0.95}}, {"hop": 4, "between_forms": ["one that isn't listed", "one that isn't listed"], "atoms_that_move_A": [["Rh", 1.99]], "Rh_at_the_top": {"height_A": 1.09, "neighbours_A": {"Cu": [2.4, 2.49, 2.5, 2.5, 2.55, 2.64, 2.71, 2.76, 2.99]}, "next_atom_beyond_those_A": 3.1, "Voronoi_volume_A3": 14.7, "Bader_charge_e": -0.29}, "top_over_the_lowest_form_eV": {"r²SCAN": 0.95}}, {"hop": 5, "between_forms": ["one that isn't listed", "H"], "atoms_that_move_A": [["Cu", 2.39]], "Cu_at_the_top": {"height_A": 0.35, "neighbours_A": {"Cu": [2.36, 2.36, 2.36, 2.37, 2.65, 2.66, 2.72, 2.76, 2.77]}, "next_atom_beyond_those_A": 3.19, "Voronoi_volume_A3": 14.1, "Bader_charge_e": 0.06}, "top_over_the_lowest_form_eV": {"r²SCAN": 0.98}}, {"hop": 6, "between_forms": ["H", "I"], "atoms_that_move_A": [["Cu", 2.46]], "Cu_at_the_top": {"height_A": 1.08, "neighbours_A": {"Cu": [2.28, 2.32, 2.45, 2.52, 2.56, 2.66, 2.68, 2.69, 2.81]}, "next_atom_beyond_those_A": 3.11, "Voronoi_volume_A3": 14.0, "Bader_charge_e": 0.07}, "top_over_its_two_ends_eV": {"r²SCAN": [0.5, 0.47]}, "top_over_the_lowest_form_eV": {"r²SCAN": 1.02}}], "lowest_route_along_[1-10]": {"hops_in_a_repeat": 6, "repeat_A": {"[1-10]": 2.53, "[11-1]": 0.0}, "highest_hop": 2, "migration_barrier_eV": {"r²SCAN": 0.68, "PBEsol": 0.72, "RPBE": 0.59}}, "lowest_route_along_[11-1]": {"hops_in_a_repeat": 24, "repeat_A": {"[1-10]": 0.0, "[11-1]": 6.19}, "highest_hop": 6, "migration_barrier_eV": {"r²SCAN": 1.02, "PBEsol": 1.07, "RPBE": 0.85}}}, {"defect": "Rh as an interstitial, or on a site beside an interstitial Cu atom", "searched": {"PET-MAD": {"starts": 193, "forms": 66, "paths": 832}, "r²SCAN": {"forms": 24, "paths": 6, "further_tops_looked_at": 35}}, "forms": [{"form": "A", "Rh": {"height_A": 1.66, "neighbours_A": {"Cu": [2.55, 2.57, 2.57, 2.58, 2.63, 2.63, 2.64, 2.65, 2.65, 2.66, 2.67, 2.69, 2.93]}, "next_atom_beyond_those_A": 3.58, "Voronoi_volume_A3": 12.9, "from_the_nearest_Cu_site_A": 0.14, "Bader_charge_e": -0.37}, "Cu_atom_farthest_off_a_site": {"height_A": 0.09, "neighbours_A": {"Cu": [2.21, 2.22, 2.3, 2.36, 2.39, 2.47, 2.47, 2.49, 2.76], "Rh": [2.67]}, "next_atom_beyond_those_A": 3.37, "Voronoi_volume_A3": 10.7, "from_the_nearest_Cu_site_A": 1.34}, "Rh_to_that_A": 2.67, "host_atoms_well_off_their_sites": 2, "over_the_lowest_form_eV": {"r²SCAN": 0.0}}, {"form": "B", "Rh": {"height_A": 2.07, "neighbours_A": {"Cu": [2.51, 2.51, 2.53, 2.54, 2.57, 2.59, 2.59, 2.6, 2.84, 2.86, 2.94, 3.01, 3.07]}, "next_atom_beyond_those_A": 3.4, "Voronoi_volume_A3": 13.4, "from_the_nearest_Cu_site_A": 0.68, "Bader_charge_e": -0.33}, "Cu_atom_farthest_off_a_site": {"height_A": 1.09, "neighbours_A": {"Cu": [2.2, 2.22, 2.3, 2.35, 2.38, 2.45, 2.47, 2.49, 2.72, 2.76]}, "next_atom_beyond_those_A": 3.33, "Voronoi_volume_A3": 10.7, "from_the_nearest_Cu_site_A": 1.68}, "Rh_to_that_A": 3.69, "host_atoms_well_off_their_sites": 4, "over_the_lowest_form_eV": {"r²SCAN": 0.04}}, {"form": "C", "Rh": {"height_A": 0.05, "neighbours_A": {"Cu": [2.48, 2.53, 2.55, 2.56, 2.56, 2.56, 2.56, 2.57, 2.6, 2.66, 2.72, 2.91]}, "next_atom_beyond_those_A": 3.55, "Voronoi_volume_A3": 12.7, "from_the_nearest_Cu_site_A": 0.66, "Bader_charge_e": -0.37}, "Cu_atom_farthest_off_a_site": {"height_A": 1.11, "neighbours_A": {"Cu": [2.21, 2.22, 2.33, 2.33, 2.37, 2.48, 2.53, 2.63, 2.71], "Rh": [2.57]}, "next_atom_beyond_those_A": 3.36, "Voronoi_volume_A3": 10.8, "from_the_nearest_Cu_site_A": 1.61}, "Rh_to_that_A": 2.57, "host_atoms_well_off_their_sites": 4, "over_the_lowest_form_eV": {"r²SCAN": 0.14}}, {"form": "D", "Rh": {"height_A": 0.06, "neighbours_A": {"Cu": [2.28, 2.33, 2.4, 2.43, 2.43, 2.55, 2.59, 2.59, 2.63, 2.73]}, "next_atom_beyond_those_A": 3.2, "Voronoi_volume_A3": 11.8, "from_the_nearest_Cu_site_A": 1.16, "Bader_charge_e": -0.45}, "host_atoms_well_off_their_sites": 1, "over_the_lowest_form_eV": {"r²SCAN": 0.82}}, {"form": "E", "Rh": {"height_A": 0.67, "neighbours_A": {"Cu": [2.29, 2.41, 2.41, 2.43, 2.43, 2.53, 2.54, 2.54, 2.81, 2.82, 2.93]}, "next_atom_beyond_those_A": 3.25, "Voronoi_volume_A3": 11.9, "from_the_nearest_Cu_site_A": 1.55, "Bader_charge_e": -0.45}, "host_atoms_well_off_their_sites": 4, "over_the_lowest_form_eV": {"r²SCAN": 0.83}}], "lowest_form_over_the_lowest_state_of_Rh_here_eV": {"r²SCAN": 1.22, "PBEsol": 1.3, "RPBE": 1.09}, "main_hops": [{"hop": 1, "between_forms": ["B", "E"], "atoms_that_move_A": [["Cu", 2.25], ["Rh", 1.86], ["Cu", 1.73], ["Cu", 1.01]], "Rh_at_the_top": {"height_A": 1.39, "neighbours_A": {"Cu": [2.31, 2.39, 2.43, 2.44, 2.46, 2.54, 2.62, 2.62, 2.65, 2.82]}, "next_atom_beyond_those_A": 3.0, "Voronoi_volume_A3": 12.1, "Bader_charge_e": -0.42}, "top_over_its_two_ends_eV": {"r²SCAN": [0.85, 0.05]}, "top_over_the_lowest_form_eV": {"r²SCAN": 0.89}}, {"hop": 2, "between_forms": ["D", "one that isn't listed"], "atoms_that_move_A": [["Cu", 2.15], ["Rh", 1.69], ["Cu", 0.96], ["Cu", 0.94], ["Cu", 0.81]], "Rh_at_the_top": {"height_A": 0.18, "neighbours_A": {"Cu": [2.25, 2.36, 2.42, 2.46, 2.46]}, "next_atom_beyond_those_A": 2.77, "Voronoi_volume_A3": 12.6, "Bader_charge_e": -0.35}, "top_over_the_lowest_form_eV": {"r²SCAN": 0.97}}, {"hop": 3, "between_forms": ["one that isn't listed", "one that isn't listed"], "atoms_that_move_A": [["Cu", 2.14], ["Rh", 1.67], ["Cu", 0.96], ["Cu", 0.91]], "Rh_at_the_top": {"height_A": 0.97, "neighbours_A": {"Cu": [2.27, 2.36, 2.42, 2.43, 2.46]}, "next_atom_beyond_those_A": 2.71, "Voronoi_volume_A3": 12.6, "Bader_charge_e": -0.35}, "top": "A saddle that converged only to 0.24 eV/Å.", "top_over_the_lowest_form_eV": {"r²SCAN": 0.98}}, {"hop": 4, "between_forms": ["one that isn't listed", "one that isn't listed"], "atoms_that_move_A": [["Cu", 1.94], ["Rh", 1.63], ["Cu", 0.93], ["Cu", 0.81]], "Rh_at_the_top": {"height_A": 1.21, "neighbours_A": {"Cu": [2.27, 2.36, 2.42, 2.44, 2.52, 2.54, 2.61, 2.63, 2.83, 2.85]}, "next_atom_beyond_those_A": 3.1, "Voronoi_volume_A3": 12.4, "Bader_charge_e": -0.39}, "top_over_the_lowest_form_eV": {"r²SCAN": 0.99}}, {"hop": 5, "between_forms": ["C", "D"], "atoms_that_move_A": [["Cu", 1.95], ["Rh", 1.63], ["Cu", 0.92], ["Cu", 0.84]], "Rh_at_the_top": {"height_A": 0.01, "neighbours_A": {"Cu": [2.27, 2.36, 2.42, 2.45, 2.53, 2.54, 2.62, 2.62, 2.84, 2.86]}, "next_atom_beyond_those_A": 3.09, "Voronoi_volume_A3": 12.4, "Bader_charge_e": -0.39}, "top_over_its_two_ends_eV": {"r²SCAN": [0.86, 0.18]}, "top_over_the_lowest_form_eV": {"r²SCAN": 1.0}}], "lowest_route_along_[1-10]": {"hops_in_a_repeat": 7, "repeat_A": {"[1-10]": 2.53, "[11-1]": 0.0}, "highest_hop": 1, "migration_barrier_eV": {"r²SCAN": 0.89, "PBEsol": 0.93, "RPBE": 0.73}}, "lowest_route_along_[11-1]": {"hops_in_a_repeat": 6, "repeat_A": {"[1-10]": 0.0, "[11-1]": 6.19}, "highest_hop": 5, "migration_barrier_eV": {"r²SCAN": 1.0, "PBEsol": 1.07, "RPBE": 0.83}}}], "result": {"in the perfect crystal": {"carried_in_r²SCAN_by": "Rh in place of Cu, with one Cu vacancy", "activation_energy_eV": {"r²SCAN": 2.38, "PBEsol": 2.5, "RPBE": 2.11}}, "along [1-10]": {"carried_in_r²SCAN_by": "Rh in place of Cu, with one Cu vacancy", "activation_energy_eV": {"r²SCAN": 1.44, "PBEsol": 1.54, "RPBE": 1.25}}, "along [11-1]": {"carried_in_r²SCAN_by": "Rh in place of Cu, with one Cu vacancy", "activation_energy_eV": {"r²SCAN": 1.77, "PBEsol": 1.89, "RPBE": 1.51}}, "segregation_energy_eV_negative_if_bound": {"r²SCAN": -0.08, "PBEsol": -0.08, "RPBE": -0.04}, "easiest_top_over_the_lowest_state_in_the_perfect_crystal_eV": {"r²SCAN": 1.36, "PBEsol": 1.46, "RPBE": 1.21}, "easiest_direction_less_the_perfect_crystal_eV": {"r²SCAN": -0.95, "PBEsol": -0.95, "RPBE": -0.86}, "agreement": "The methods agree on the sign. In r²SCAN, PBEsol and RPBE the activation energy is lower along the boundary. They span 0.09 eV, or 9% of the largest.", "with_the_segregation_energy_counted": {"about": "That difference plus the segregation energy is the change in the activation energy of the flux of Rh, while it's dilute and in equilibrium with the perfect crystal. A strongly bound one soon fills its sites, and then gains less.", "easiest_direction_less_the_perfect_crystal_eV": {"r²SCAN": -1.03, "PBEsol": -1.03, "RPBE": -0.9}, "agreement": "The methods agree on the sign. In r²SCAN, PBEsol and RPBE that flux has a lower activation energy along the boundary. They span 0.13 eV, or 13% of the largest."}, "log10_rates": {"about": "The common logarithm of (kT/h) exp(−E/kT), per second, with that activation energy as E. The prefactor is assumed, and entropies and correlation are left out, so it may be off by a few powers of ten.", "at_100_C": {"easiest direction": {"r²SCAN": -6.6, "PBEsol": -7.9, "RPBE": -4.0, "spread": 3.9}, "perfect crystal": {"r²SCAN": -19.3, "PBEsol": -20.9, "RPBE": -15.6, "spread": 5.3}}, "at_400_C": {"easiest direction": {"r²SCAN": 2.4, "PBEsol": 1.6, "RPBE": 3.8, "spread": 2.2}, "perfect crystal": {"r²SCAN": -4.7, "PBEsol": -5.6, "RPBE": -2.7, "spread": 2.9}}}}, "structures": {"of": "Rh in place of Cu, with one Cu vacancy, at the boundary, relaxed in r²SCAN", "cell_A": [[5.0567, 6.1932, 0.0], [-5.0567, 6.1932, 0.0], [0.0, 0.0, 42.5377]], "boundary_at_z_A": 21.27, "symbols": "Cu Cu Cu Cu Cu Cu Cu Cu Cu Cu Cu Cu Cu Cu Cu Cu Cu Cu Cu Cu Cu Cu Cu Cu Cu Cu Cu Cu Cu Cu Cu Cu Cu Cu Cu Cu Cu Cu Cu Cu Cu Cu Cu Cu Cu Cu Cu Cu Cu Cu Cu Cu Cu Cu Cu Cu Cu Cu Cu Cu Cu Cu Cu Cu Cu Cu Cu Cu Cu Cu Cu Cu Cu Cu Cu Cu Cu Cu Cu Cu Cu Cu Cu Cu Cu Cu Cu Cu Cu Cu Cu Cu Cu Cu Cu Cu Cu Cu Cu Cu Cu Cu Cu Cu Cu Cu Cu Cu Cu Cu Cu Cu Cu Cu Cu Cu Cu Cu Cu Cu Cu Cu Cu Cu Cu Cu Cu Cu Cu Cu Cu Cu Cu Cu Cu Cu Cu Cu Cu Cu Cu Cu Cu Cu Cu Cu Cu Cu Cu Cu Cu Cu Cu Cu Cu Cu Cu Cu Cu Cu Cu Cu Cu Cu Cu Cu Cu Cu Cu Cu Cu Cu Cu Cu Cu Cu Cu Cu Cu Cu Cu Cu Cu Cu Cu Cu Cu Cu Cu Cu Cu Cu Cu Cu Cu Cu Cu Cu Cu Cu Cu Cu Cu Cu Cu Cu Cu Cu Cu Cu Cu Cu Cu Cu Cu Cu Cu Cu Cu Cu Cu Cu Cu Cu Cu Cu Cu Cu Cu Cu Rh", "lowest_form_A": [[-1.26, 10.34, 0.87], [-2.53, 6.25, 0.92], [-2.53, 9.82, 40.98], [-1.26, 11.95, 41.42], [-1.26, 8.12, 42.4], [1.26, 4.15, 0.87], [0.0, 0.06, 0.92], [0.0, 3.63, 40.98], [1.26, 5.76, 41.42], [1.26, 1.93, 42.4], [1.26, 10.34, 0.87], [0.0, 6.25, 0.92], [0.0, 9.82, 40.98], [1.26, 11.95, 41.42], [1.26, 8.12, 42.4], [3.79, 10.34, 0.87], [2.53, 6.25, 0.92], [2.53, 9.82, 40.98], [3.79, 11.95, 41.42], [3.79, 8.12, 42.4], [-2.53, 8.52, 2.03], [-1.26, 6.57, 2.96], [-2.52, 10.68, 3.25], [-1.26, 8.71, 4.22], [-2.52, 6.65, 5.04], [-1.26, 10.78, 5.58], [-2.53, 8.74, 6.41], [-1.26, 6.67, 7.17], [-2.53, 10.8, 7.82], [-1.26, 8.74, 8.6], [-2.53, 6.68, 9.34], [-1.26, 10.81, 10.04], [-2.53, 8.75, 10.8], [-1.26, 6.68, 11.53], [-2.53, 10.81, 12.24], [-1.26, 8.75, 12.99], [-2.53, 6.69, 13.72], [-1.26, 10.81, 14.43], [-2.53, 8.75, 15.2], [-1.27, 6.69, 15.9], [-2.53, 10.82, 16.6], [-1.27, 8.75, 17.43], [-2.54, 6.71, 18.07], [-1.27, 10.82, 18.77], [-2.53, 8.8, 19.74], [-1.27, 6.67, 20.18], [-1.26, 10.53, 21.16], [-1.27, 8.29, 22.12], [-2.49, 12.38, 22.3], [-2.5, 10.14, 23.3], [-1.25, 9.91, 25.45], [-2.49, 11.93, 26.21], [-1.26, 7.8, 26.81], [-2.53, 9.84, 27.63], [-1.26, 11.91, 28.38], [-2.53, 7.78, 29.05], [-1.26, 9.84, 29.82], [-2.52, 11.9, 30.57], [-1.26, 7.78, 31.27], [-2.53, 9.84, 32.03], [-1.26, 11.91, 32.76], [-2.53, 7.78, 33.47], [-1.26, 9.85, 34.23], [-2.53, 11.91, 34.95], [-1.26, 7.79, 35.66], [-2.53, 9.85, 36.44], [-1.26, 11.91, 37.13], [-2.53, 7.79, 37.84], [-1.26, 9.86, 38.67], [-2.53, 11.91, 39.3], [-1.26, 7.8, 40.01], [0.0, 2.33, 2.03], [1.27, 0.38, 2.96], [0.0, 4.48, 3.25], [1.27, 2.52, 4.22], [0.0, 0.46, 5.04], [1.27, 4.59, 5.58], [0.0, 2.55, 6.41], [1.27, 0.48, 7.17], [0.0, 4.61, 7.82], [1.27, 2.55, 8.6], [0.0, 0.48, 9.34], [1.26, 4.61, 10.04], [0.0, 2.55, 10.8], [1.26, 0.49, 11.53], [0.0, 4.62, 12.24], [1.26, 2.56, 12.99], [-0.0, 0.49, 13.71], [1.26, 4.62, 14.43], [-0.0, 2.56, 15.2], [1.26, 0.5, 15.9], [-0.0, 4.62, 16.6], [1.26, 2.56, 17.43], [-0.0, 0.51, 18.07], [1.26, 4.63, 18.77], [0.0, 2.61, 19.74], [1.25, 0.46, 20.2], [1.28, 4.33, 21.16], [1.26, 2.08, 22.12], [0.0, 6.17, 22.22], [0.01, 3.84, 23.31], [1.25, 5.79, 24.23], [-0.07, 1.6, 24.48], [1.25, 3.67, 25.48], [0.0, 5.71, 26.3], [1.24, 1.59, 26.82], [-0.01, 3.63, 27.67], [1.27, 5.71, 28.4], [-0.0, 1.58, 29.07], [1.27, 3.64, 29.84], [0.01, 5.72, 30.57], [1.26, 1.58, 31.28], [0.0, 3.65, 32.03], [1.27, 5.71, 32.76], [0.0, 1.59, 33.48], [1.27, 3.65, 34.23], [0.0, 5.72, 34.95], [1.27, 1.59, 35.66], [0.0, 3.66, 36.44], [1.26, 5.72, 37.13], [0.0, 1.6, 37.84], [1.26, 3.66, 38.67], [0.0, 5.72, 39.3], [1.26, 1.6, 40.01], [0.0, 8.52, 2.03], [1.27, 6.57, 2.96], [0.0, 10.68, 3.25], [1.27, 8.71, 4.22], [0.0, 6.65, 5.04], [1.27, 10.78, 5.58], [0.0, 8.74, 6.41], [1.27, 6.67, 7.17], [0.0, 10.8, 7.82], [1.27, 8.74, 8.6], [0.0, 6.68, 9.34], [1.26, 10.81, 10.04], [0.0, 8.75, 10.8], [1.26, 6.68, 11.53], [0.0, 10.81, 12.24], [1.26, 8.75, 12.99], [-0.0, 6.69, 13.72], [1.26, 10.81, 14.43], [-0.0, 8.75, 15.2], [1.26, 6.69, 15.9], [-0.0, 10.82, 16.61], [1.26, 8.76, 17.43], [0.0, 6.7, 18.07], [1.26, 10.82, 18.77], [-0.0, 8.8, 19.75], [1.28, 6.67, 20.2], [1.25, 10.52, 21.17], [1.26, 8.27, 22.13], [-0.04, 12.37, 22.31], [-0.02, 10.08, 23.31], [1.26, 11.93, 24.23], [0.02, 7.88, 24.49], [1.26, 9.83, 25.48], [-0.04, 11.93, 26.22], [1.28, 7.77, 26.82], [0.0, 9.84, 27.64], [1.25, 11.91, 28.4], [0.0, 7.78, 29.05], [1.26, 9.84, 29.84], [-0.01, 11.91, 30.57], [1.26, 7.78, 31.28], [-0.0, 9.84, 32.03], [1.26, 11.91, 32.76], [-0.0, 7.78, 33.47], [1.26, 9.85, 34.23], [0.0, 11.91, 34.95], [1.26, 7.79, 35.66], [0.0, 9.85, 36.44], [1.26, 11.91, 37.13], [0.0, 7.79, 37.84], [1.27, 9.86, 38.67], [0.0, 11.91, 39.3], [1.26, 7.8, 40.01], [2.53, 8.52, 2.03], [3.8, 6.57, 2.96], [2.53, 10.68, 3.25], [3.8, 8.71, 4.22], [2.53, 6.65, 5.04], [3.8, 10.78, 5.58], [2.53, 8.74, 6.41], [3.8, 6.67, 7.17], [2.53, 10.8, 7.82], [3.79, 8.74, 8.6], [2.53, 6.68, 9.34], [3.79, 10.81, 10.04], [2.53, 8.75, 10.8], [3.79, 6.68, 11.53], [2.53, 10.81, 12.24], [3.79, 8.75, 12.99], [2.53, 6.69, 13.71], [3.79, 10.81, 14.43], [2.53, 8.75, 15.2], [3.79, 6.69, 15.9], [2.52, 10.82, 16.6], [3.79, 8.76, 17.43], [2.53, 6.71, 18.07], [3.79, 10.82, 18.76], [2.53, 8.8, 19.74], [3.79, 6.66, 20.2], [3.79, 10.52, 21.15], [3.79, 8.28, 22.11], [2.52, 12.36, 22.23], [2.53, 10.04, 23.3], [3.81, 11.95, 24.23], [2.55, 7.82, 24.48], [3.79, 9.81, 25.48], [2.52, 11.91, 26.29], [3.78, 7.78, 26.84], [2.53, 9.83, 27.66], [3.79, 11.91, 28.42], [2.53, 7.78, 29.08], [3.79, 9.84, 29.85], [2.52, 11.91, 30.58], [3.79, 7.78, 31.29], [2.52, 9.84, 32.03], [3.79, 11.91, 32.76], [2.53, 7.78, 33.48], [3.79, 9.85, 34.23], [2.53, 11.91, 34.95], [3.79, 7.79, 35.66], [2.53, 9.85, 36.44], [3.79, 11.91, 37.13], [2.53, 7.79, 37.84], [3.79, 9.86, 38.67], [2.53, 11.91, 39.3], [3.79, 7.8, 40.01], [-2.55, 7.89, 24.47]], "top_of_the_easiest_route_A": [[-1.26, 10.34, 0.87], [-2.53, 6.25, 0.92], [-2.53, 9.82, 40.98], [-1.26, 11.95, 41.42], [-1.26, 8.12, 42.4], [1.26, 4.15, 0.87], [0.0, 0.06, 0.92], [0.0, 3.63, 40.98], [1.26, 5.76, 41.42], [1.26, 1.93, 42.4], [1.26, 10.34, 0.87], [0.0, 6.25, 0.92], [0.0, 9.82, 40.98], [1.26, 11.95, 41.42], [1.26, 8.12, 42.4], [3.79, 10.34, 0.87], [2.53, 6.25, 0.92], [2.53, 9.82, 40.98], [3.79, 11.95, 41.42], [3.79, 8.12, 42.4], [-2.53, 8.52, 2.03], [-1.26, 6.58, 2.96], [-2.52, 10.68, 3.24], [-1.26, 8.72, 4.22], [-2.53, 6.67, 5.04], [-1.26, 10.8, 5.56], [-2.53, 8.76, 6.4], [-1.26, 6.69, 7.16], [-2.53, 10.82, 7.81], [-1.26, 8.77, 8.59], [-2.53, 6.7, 9.33], [-1.27, 10.83, 10.03], [-2.53, 8.78, 10.78], [-1.27, 6.71, 11.51], [-2.53, 10.84, 12.22], [-1.27, 8.78, 12.98], [-2.54, 6.72, 13.7], [-1.27, 10.85, 14.42], [-2.54, 8.79, 15.18], [-1.28, 6.73, 15.87], [-2.52, 10.86, 16.6], [-1.29, 8.8, 17.39], [-2.55, 6.74, 18.04], [-1.28, 10.84, 18.89], [-2.58, 8.82, 19.65], [-1.29, 6.74, 20.14], [-1.3, 8.63, 21.86], [-2.56, 12.59, 22.27], [-2.51, 10.24, 23.32], [-1.3, 12.14, 24.3], [-2.54, 8.04, 24.45], [-1.29, 9.96, 25.5], [-2.56, 11.98, 26.34], [-1.29, 7.87, 26.8], [-2.56, 9.89, 27.67], [-1.29, 11.96, 28.44], [-2.55, 7.83, 29.06], [-1.28, 9.88, 29.86], [-2.55, 11.95, 30.6], [-1.28, 7.82, 31.28], [-2.54, 9.88, 32.04], [-1.28, 11.95, 32.78], [-2.54, 7.82, 33.48], [-1.28, 9.88, 34.24], [-2.54, 11.94, 34.96], [-1.27, 7.81, 35.67], [-2.54, 9.87, 36.45], [-1.27, 11.93, 37.14], [-2.53, 7.81, 37.85], [-1.27, 9.87, 38.68], [-2.53, 11.92, 39.3], [-1.26, 7.8, 40.01], [0.0, 2.33, 2.03], [1.27, 0.38, 2.96], [0.0, 4.49, 3.24], [1.27, 2.53, 4.22], [0.0, 0.48, 5.03], [1.26, 4.61, 5.57], [0.0, 2.57, 6.4], [1.26, 0.5, 7.16], [-0.0, 4.63, 7.81], [1.26, 2.58, 8.59], [-0.0, 0.51, 9.33], [1.26, 4.64, 10.03], [-0.0, 2.58, 10.78], [1.26, 0.52, 11.51], [-0.0, 4.65, 12.22], [1.26, 2.59, 12.98], [-0.01, 0.53, 13.7], [1.26, 4.66, 14.41], [-0.01, 2.59, 15.17], [1.25, 0.53, 15.89], [-0.01, 4.66, 16.56], [1.24, 2.6, 17.4], [-0.02, 0.54, 18.08], [1.25, 4.68, 18.69], [-0.03, 2.67, 19.74], [1.24, 0.52, 20.21], [1.26, 2.2, 22.15], [-0.04, 6.42, 22.22], [-0.02, 4.05, 23.27], [1.23, 5.94, 24.27], [-0.03, 1.85, 24.46], [1.24, 3.77, 25.47], [-0.03, 5.8, 26.32], [1.24, 1.67, 26.8], [-0.03, 3.69, 27.66], [1.24, 5.77, 28.44], [-0.02, 1.64, 29.06], [1.24, 3.69, 29.85], [-0.02, 5.76, 30.6], [1.25, 1.63, 31.28], [-0.02, 3.69, 32.04], [1.25, 5.75, 32.78], [-0.01, 1.62, 33.48], [1.25, 3.68, 34.24], [-0.01, 5.75, 34.96], [1.26, 1.62, 35.67], [-0.01, 3.68, 36.45], [1.26, 5.74, 37.14], [-0.0, 1.61, 37.85], [1.26, 3.67, 38.68], [-0.0, 5.72, 39.3], [1.26, 1.61, 40.01], [0.0, 8.52, 2.03], [1.27, 6.58, 2.96], [0.0, 10.68, 3.24], [1.27, 8.72, 4.22], [0.0, 6.67, 5.04], [1.26, 10.8, 5.56], [0.0, 8.76, 6.41], [1.26, 6.69, 7.16], [-0.0, 10.82, 7.81], [1.26, 8.77, 8.59], [-0.0, 6.7, 9.33], [1.26, 10.83, 10.02], [-0.0, 8.78, 10.78], [1.26, 6.71, 11.51], [-0.0, 10.84, 12.23], [1.26, 8.78, 12.98], [-0.0, 6.72, 13.7], [1.25, 10.85, 14.42], [-0.0, 8.79, 15.18], [1.27, 6.73, 15.88], [-0.02, 10.85, 16.63], [1.27, 8.8, 17.4], [-0.01, 6.74, 18.01], [1.29, 10.86, 18.78], [-0.02, 8.77, 19.56], [1.26, 6.77, 20.15], [0.29, 10.67, 20.96], [1.23, 8.54, 21.96], [-0.04, 12.57, 22.32], [-0.04, 10.23, 23.33], [1.25, 12.14, 24.28], [-0.03, 8.04, 24.43], [1.24, 9.96, 25.47], [-0.02, 11.99, 26.34], [1.24, 7.87, 26.78], [-0.02, 9.89, 27.67], [1.25, 11.96, 28.44], [-0.02, 7.83, 29.06], [1.25, 9.88, 29.86], [-0.02, 11.95, 30.6], [1.25, 7.82, 31.28], [-0.02, 9.88, 32.05], [1.25, 11.94, 32.78], [-0.01, 7.82, 33.48], [1.25, 9.88, 34.24], [-0.01, 11.94, 34.96], [1.26, 7.81, 35.67], [-0.01, 9.87, 36.45], [1.26, 11.93, 37.14], [-0.0, 7.81, 37.85], [1.26, 9.86, 38.68], [-0.0, 11.92, 39.3], [1.26, 7.8, 40.01], [2.53, 8.52, 2.03], [3.79, 6.58, 2.96], [2.53, 10.68, 3.24], [3.8, 8.72, 4.22], [2.53, 6.67, 5.04], [3.79, 10.8, 5.56], [2.53, 8.76, 6.4], [3.79, 6.69, 7.16], [2.53, 10.82, 7.81], [3.79, 8.77, 8.59], [2.53, 6.7, 9.33], [3.79, 10.84, 10.03], [2.52, 8.78, 10.78], [3.79, 6.71, 11.51], [2.52, 10.84, 12.22], [3.79, 8.78, 12.97], [2.53, 6.72, 13.7], [3.78, 10.85, 14.4], [2.53, 8.79, 15.18], [3.79, 6.73, 15.89], [2.52, 10.85, 16.59], [3.78, 8.79, 17.42], [2.54, 6.74, 18.06], [3.8, 10.87, 18.73], [2.53, 8.89, 19.74], [3.78, 6.69, 20.23], [3.79, 10.67, 21.13], [3.77, 8.45, 22.08], [2.52, 12.53, 22.22], [2.47, 10.25, 23.23], [3.77, 12.13, 24.25], [2.49, 8.06, 24.41], [3.76, 9.97, 25.45], [2.51, 11.99, 26.33], [3.76, 7.86, 26.78], [2.51, 9.89, 27.66], [3.77, 11.96, 28.44], [2.5, 7.83, 29.05], [3.77, 9.88, 29.85], [2.51, 11.95, 30.6], [3.77, 7.82, 31.28], [2.51, 9.88, 32.04], [3.78, 11.94, 32.78], [2.52, 7.82, 33.48], [3.78, 9.88, 34.24], [2.52, 11.94, 34.96], [3.78, 7.81, 35.67], [2.52, 9.87, 36.45], [3.79, 11.93, 37.14], [2.52, 7.81, 37.85], [3.79, 9.87, 38.68], [2.53, 11.92, 39.3], [3.79, 7.8, 40.01], [-3.67, 10.66, 21.13]]}, "notes_on_the_results": {"doubts": ["For Rh as an interstitial, or on a site beside an interstitial Cu atom, at the boundary: at its highest point along [1-10] the two sides have sheared by 0.5 Å, which one defect couldn't do to a wide boundary, so that barrier may depend on the cell's width.", "For Rh as an interstitial, or on a site beside an interstitial Cu atom, at the boundary: at its highest point along [11-1] the two sides have sheared by 0.4 Å, which one defect couldn't do to a wide boundary, so that barrier may depend on the cell's width.", "For Rh as an interstitial, or on a site beside an interstitial Cu atom, at the boundary: its highest hop along [1-10] moves 4 atoms at once, by 6.8 Å in all, in a cell only 8.0 Å wide, so its barrier may depend on that width."]}, "run_times": ["search for forms and paths on the learned potential PET-MAD, 23 runs (107 to 233 atoms): 2 to 3,417 s each on 8 vCPUs (AMD EPYC, AMD EPYC 9755, Intel Xeon).", "search for forms and paths on the learned potential PET-MAD, 2 runs (231 to 233 atoms): 5,822 to 15,530 s each on 16 vCPUs (AMD EPYC 9755).", "force constants on the learned potential PET-MAD, from which DFT's optimiser starts, 39 runs (231 to 233 atoms): 108 to 492 s each on 8 vCPUs (AMD EPYC 9755, AMD EPYC 9845).", "r²SCAN relaxations of forms, paths and saddles in the DFT code, 46 runs (231 to 233 atoms): 15 to 341 s each on one H100.", "r²SCAN single point, with a search for lower electronic states, in the DFT code, 33 runs (107 to 233 atoms): 34 to 150 s each on one H100.", "PBEsol stresses of the perfect crystal, for its lattice, in the DFT code (1 atoms): 4 s on 16 vCPUs (AMD EPYC).", "PBEsol single point, with a search for lower electronic states, in the DFT code, 13 runs (231 to 233 atoms): 46 to 58 s each on one H100.", "RPBE stresses of the perfect crystal, for its lattice, in the DFT code (1 atoms): 5 s on 16 vCPUs (AMD EPYC).", "RPBE single point, with a search for lower electronic states, in the DFT code, 13 runs (231 to 233 atoms): 47 to 67 s each on one H100.", "r²SCAN single point, with a search for lower electronic states, in the DFT code (232 atoms): 110 s on one H200.", "PBEsol single point, with a search for lower electronic states, in the DFT code (232 atoms): 45 s on one H200.", "RPBE single point, with a search for lower electronic states, in the DFT code (232 atoms): 41 s on one H200.", "r²SCAN relaxations of forms, paths and saddles in the DFT code, 7 runs (107 to 108 atoms): 177 to 686 s each on 8 vCPUs (AMD EPYC 9755).", "PBEsol single point, with a search for lower electronic states, in the DFT code, 5 runs (107 to 108 atoms): 311 to 876 s each on 8 vCPUs (AMD EPYC, AMD EPYC 9755).", "RPBE single point, with a search for lower electronic states, in the DFT code, 5 runs (107 to 108 atoms): 339 to 946 s each on 8 vCPUs (AMD EPYC, AMD EPYC 9755).", "r²SCAN single point, with a search for lower electronic states, in the DFT code (108 atoms): 371 s on 16 vCPUs (AMD EPYC)."]}